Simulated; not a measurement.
{"formula": "SrSiO3", "space_group": "Pm-3m", "property": "point defect", "of": {"defect": "interstitial H"}, "method": {"name": "r²SCAN supercell at one k-point, searched from several starting structures in PBEsol, corrected for its size, and set against HSE06's band edges", "program": "VASP 6.6.1, with our DFT code for the band edges and the permittivity, and pydefect 0.10.1 for the correction", "known_error": "Hydrogen's levels were 0.07 eV from measured ones on average in eight semiconductors, though in wide gaps it came out deep where a shallow state is also seen; formation energies were 0.5 eV off for Schottky and Frenkel pairs, nearly all in halides, and a like calculation of neutral oxygen vacancies was 0.8 eV off."}, "notes": ["Charges from +1 to −1 were calculated, in a supercell of 80 atoms whose images lie 10.3 Å apart. There, at one mean-value k-point, away from Γ, VASP relaxed ten defect structures with PBEsol, and then, with r²SCAN, the best at each charge that the defect held. A relaxation stops, often at its first step in the second functional, once it is predicted to gain under 4 meV more in the first or 8 meV in the second, and that gain is counted. One that runs out of steps may have up to 50 meV left. The size correction (after Kumagai and Oba) uses a static permittivity of 21.", "Only its likeliest places were calculated, so a lower one may have been missed. Only the nearest neighbours are listed, so longer bonds may be left out. HSE06 often makes so wide a gap too narrow, by a few tenths of an eV or, in the widest, by over 2 eV, so levels may lie further from one edge or both than is given, and one just inside the true gap may be missed. The edges' error also passes into the formation energies of charged states, and of those with a shallow or localised carrier.", "The remaining notes are on the crystal's structure and ground state.", "The gap in r²SCAN is typically 20 to 30% too narrow, by our tests."], "caution": "Some of these results are doubtful; see the notes after them.", "values": {"host_band_gap_eV": 4.71, "stable_charges": [1, -1], "further_charges_may_be_stable": true, "transition_levels": [{"charges": "+1/-1", "above_valence_band_eV": 4.2, "below_conduction_band_eV": 0.51}], "formation_energy_with_fermi_level_at_valence_band_top_eV": {"+1": -0.46, "-1": 7.94}, "formation_energy_with_fermi_level_in_mid_gap_eV": 1.9, "growth_for_these_energies": {"favours_the_defect": "most", "chemical_potentials_from_elements_at_0_K_eV": {"H": -0.71}, "in_equilibrium_with": ["H₂ gas at 1000 K and 1 bar"]}}, "structure": {"cell": {"a": 3.658}, "sites": [["Sr", "1a", 0, 0, 0], ["Si", "1b", 0.5, 0.5, 0.5], ["O", "3c", 0, 0.5, 0.5]], "relaxed_in": "r²SCAN", "starting_structure": "a calculated one from the Materials Project"}, "ground_state": {"method": "r²SCAN", "program": "our DFT code", "energy_above_hull_meV_per_atom": 278, "magnetic_order": "none"}, "notes_on_the_results": {"notes": ["Aligned by the mean electrostatic potential, HSE06's valence-band top lies 0.89 eV below r²SCAN's, and its conduction-band bottom 0.08 eV above r²SCAN's, whose gap is 3.74 eV with the supercell's settings. Unless it is said below, a deep level stays put while those edges move, so its depth changes by that edge's shift.", "The level (+1/−1) is where those two charges cross, but the charge 0 may be stable between them, since the search for a trapped electron found only one that has at most a quarter of its orbital on any one atom, and whose depth this method can't give. Such a carrier can still be a small polaron that one atom shares with its neighbours. By r²SCAN or r²SCAN+rVV10, with the self-interaction taken out, most that we examined had over two thirds of their orbital on seven atoms. The charge of −1 may not be stable at all, since the state at a charge of 0 may lie lower.", "At a charge of +1, it has 1 O at 0.99 Å. At a charge of −1, it has 1 Si at 1.35 Å.", "These further numbers aren't settled. At a charge of 0 the search for a trapped electron found one that is bound by 0.38 eV, but only 22% of it lies on its leading atom. The distortion that traps the electron costs 2.93 eV, so that its light would peak at 1.40 eV.", "H₂ is taken as no richer than at 1000 K and 1 bar, and all else is at 0 K. Steam and hydrogen's other gaseous compounds are counted only as solids at 0 K, so in a crystal that hydrogen reduces easily the true formation energy is higher. With the Fermi level less than 0.46 eV above the valence-band top its energy is below zero, so it would form until it had pushed the Fermi level back.", "The remaining notes are on the crystal's structure and ground state.", "The crystal lies 278 meV per atom above another structure of this formula, a measured one (COD 2006166) in space group C2/c."]}, "run_times": {"this_property": ["Our DFT code, r²SCAN single point (5 atoms, 256 k-points): 5 s on 4 vCPUs (Intel Xeon Platinum 8259CL).", "Our DFT code, HSE06 single point with band energies (5 atoms, 5×5×5 k-mesh, bands at 1 k-point): 6 s on 16 vCPUs (AMD EPYC).", "Our DFT code, r²SCAN single point with band energies (5 atoms, 500 k-points, bands at 4 k-points): 5 s on 4 vCPUs (AMD EPYC).", "Our DFT code, r²SCAN DFPT Γ-point phonons, permittivity and Born charges with their ground state (5 atoms, 256 k-points, further k-points of its own for the field's response): 11 s on 4 vCPUs (AMD EPYC).", "pydefect, finite-size charge corrections, 14 runs: 2 s each on 4 vCPUs (Intel Xeon), summing to 28 s.", "Its runs, timed or not, include those on the perfect crystal, and any on an element, but not those behind its hull of competing phases."]}}